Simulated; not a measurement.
{"formula": "La2Pd2Pt6P", "space_group": "Amm2", "property": "relaxed structure and formation energy", "method": {"name": "r²SCAN", "program": "our DFT code", "known_error": "On alloys and other crystals with few anions or none in our tests, it missed measured formation enthalpies by 0.05 eV per atom and volumes by 1.5% on average. Its competing phases and elements may have used any of our builds. Put on one zero, their energies agreed within 0.13 meV per atom in nine of ten, but about one magnetic run in fifty ended in another state."}, "notes": ["A learned potential took the relaxation's first steps, and DFT finished it. No distortion of lower symmetry was looked for, except any that an order of spins or orbitals brings, so the crystal may be unstable against one.", "The values with spin–orbit coupling rest on a further run, with no atom moved. All the others leave it out. In our tests on six compounds, our DFT code and VASP differed by 0.01 eV per atom on average in the coupling's effect on the formation energy.", "The hull is built from a list of measured and predicted phases of these elements, in the same method. Most of those were relaxed by a learned potential and then loosely by DFT, which in a few left the potential's cell as it was.", "In our tests the cohesive energies of 22 transition metals missed by 0.4 eV per atom on average, and a compound carries its elements' errors in proportion.", "The states at the Fermi level are averaged over about 0.1 eV.", "A label such as Pt1 counts that element's sites, in the structure's order.", "Our list of phases has no other structure of this formula, so none was compared."], "values": {"formation_energy_eV_per_atom": -0.972, "energy_above_hull_meV_per_atom": 0, "cohesive_energy_eV_per_atom": 5.84, "band_gap_eV": 0.0, "states_at_fermi_level_per_eV_per_atom": 0.42, "unenhanced_sommerfeld_coefficient_mJ_per_K2_per_mol_of_atoms": 0.99, "density_g_per_cm3": 13.71, "volume_Å3_per_atom": 18.63, "magnetic_order": "none", "formation_energy_with_spin_orbit_eV_per_atom": -0.943, "band_gap_with_spin_orbit_eV": 0.0, "states_at_fermi_level_with_spin_orbit_per_eV_per_atom": 0.44, "dimensions_of_bonding": 3, "is_polar": true, "nearest_neighbours_Å": {"Pt–P": 2.24, "Pd–P": 2.28, "Pt–Pt": 2.67, "La–Pt": 3.02}, "neighbours": {"La": "11 Pt at 3.02 to 3.56 Å, 2 P at 3.42 Å and 4 Pd (2 at 3.45 and 2 at 3.48 Å)", "Pd": "1 P at 2.28 Å, 7 Pt at 2.69 to 2.90 Å and 4 La (2 at 3.45 and 2 at 3.48 Å)", "Pt1": "2 P at 2.42 Å (125° apart), 4 Pd at 2.90 Å, 2 Pt at 2.98 Å and 4 La (2 at 3.42 and 2 at 3.56 Å)", "Pt2": "1 P at 2.24 Å, 2 Pd at 2.77 Å, 2 Pt at 2.98 Å and 4 La at 3.17 Å", "Pt3": "6 Pt (2 at 2.67, 2 at 2.68 and 2 at 3.19 Å), 2 Pd at 2.69 Å and 3 La (1 at 3.02, 1 at 3.03 and 1 at 3.05 Å)", "Pt4": "6 Pt (2 at 2.67, 2 at 2.68 and 2 at 2.71 Å), 2 Pd at 2.81 and 2.83 Å and 4 La (2 at 3.32 and 2 at 3.40 Å) [icosahedron]", "P": "3 Pt (1 at 2.24 and 2 at 2.42 Å), 2 Pd at 2.28 Å and 4 La at 3.42 Å"}, "shortest_distances_of_other_pairs_Å": {"Pd–Pd": 3.88}, "lowest_mixture_of_other_formulas": [{"formula": "La2Pt8P", "space_group": "Amm2", "share_of_atoms": 0.75, "formation_energy_eV_per_atom": -1.026, "structure_is_by_analogy": true}, {"formula": "La2Pd8P", "space_group": "Amm2", "share_of_atoms": 0.25, "formation_energy_eV_per_atom": -0.81, "structure_is_from": "OQMD"}], "energy_above_that_mixture_meV_per_atom": 0}, "structure": {"cell": {"a": 4.294, "b": 17.638, "c": 5.411}, "sites": [["La", "4d", 0, 0.125, 0], ["Pd", "4e", 0.5, 0.11, 0.4969], ["Pt", "2a", 0, 0, 0.4827], ["Pt", "2b", 0.5, 0, 0.8634], ["Pt", "4d", 0, 0.2019, 0.5013], ["Pt", "4e", 0.5, 0.2477, 0.757], ["P", "2b", 0.5, 0, 0.2768]], "relaxed_in": "r²SCAN", "before_relaxation": {"source": "a calculated one, made by putting other elements into a structure from the Materials Project or the Crystallography Open Database and relaxing it with the learned potential PET-OMat", "space_group": "Amm2", "cell": {"a": 4.31, "b": 17.681, "c": 5.46}, "sites": [["La", "4d", 0, 0.1241, 0], ["Pd", "4e", 0.5, 0.1098, 0.4993], ["Pt", "2a", 0, 0, 0.4887], ["Pt", "2b", 0.5, 0, 0.8646], ["Pt", "4d", 0, 0.2026, 0.5018], ["Pt", "4e", 0.5, 0.2482, 0.756], ["P", "2b", 0.5, 0, 0.2775]]}}, "notes_on_the_results": {"notes": ["The formation energy is relative to double hcp La, fcc Pd (ferromagnetic in r²SCAN, unlike the real metal; the moments lower that metal by about 10 meV per Pd atom), fcc Pt and black P (measured enthalpies usually start from red P or else from white P, which lies higher).", "No lower state came from starting with parallel or opposed spins."]}, "run_times": {"relaxation_and_ground_state": ["The learned potential PET-MAD, first guess at the structure, which DFT may not use (11 atoms): 12 s on 4 vCPUs (AMD EPYC).", "Our DFT code, r²SCAN single point, 8 runs (11 atoms): from 11 s (168 k-points, light settings) to 31 s (432 k-points) on 4 vCPUs (AMD EPYC), summing to 2.7 min.", "Our DFT code, r²SCAN single point, 4 runs (spin-polarised, light settings): from 13 s (11 atoms, 168 k-points) to 34 s (22 atoms, 80 k-points) on 16 vCPUs (AMD EPYC), summing to 97 s.", "Our DFT code, r²SCAN relaxation (11 atoms, 224 k-points, 6 steps): 21 s on 16 vCPUs (AMD EPYC).", "Our DFT code, r²SCAN single point with band energies (11 atoms, 240 k-points, bands at 182 k-points): 23 s on 16 vCPUs (AMD EPYC).", "Our DFT code, r²SCAN single point with density of states (11 atoms, 96 k-points, 768-point k-mesh for the density of states): 25 s on 16 vCPUs (AMD EPYC).", "Our DFT code, r²SCAN+SOC single point with density of states (11 atoms, 96 k-points, 768-point k-mesh for the density of states): 48 s on 16 vCPUs (AMD EPYC).", "Together these used 69 vCPU-minutes."]}}